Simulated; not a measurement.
{"formula": "WMoTe2Se2", "space_group": "P-6m2", "property": "a calculation that gave no result", "of": {"calculation": "the study of a defect in HSE06", "settings": {"put": "Re", "on": "W"}}, "method": {"name": "the study of a defect in HSE06, for the crystal as relaxed in r²SCAN+rVV10", "program": "VASP 6.6.1"}, "notes": ["The remaining notes are on the crystal's structure and ground state.", "Without spin–orbit coupling, a narrow gap in r²SCAN+rVV10 of a compound of Sb, Te, Hg or Tl can be too wide as well as too narrow.", "With spin–orbit coupling a gap in r²SCAN+rVV10 is usually too narrow, so it needn't be nearer the real one than the gap without."], "structure": {"cell": {"a": 3.412, "c": 13.708}, "sites": [["W", "1a", 0, 0, 0], ["Mo", "1d", "1/3", "2/3", 0.5], ["Te", "2g", 0, 0, 0.3655], ["Se", "2h", "1/3", "2/3", 0.1187]], "relaxed_in": "r²SCAN+rVV10", "starting_structure": "a calculated one from the Alexandria database"}, "ground_state": {"method": "r²SCAN+rVV10", "program": "our DFT code", "energy_above_hull_meV_per_atom": 35, "magnetic_order": "none"}, "notes_on_the_results": {"notes": ["Not enough of the hybrid's runs finished soundly to give an energy."]}, "run_times": {"this_calculation": ["Our DFT code, r²SCAN single point, 2 runs (6 atoms): 8 s (98 k-points) and 11 s (363 k-points) on 4 vCPUs (AMD EPYC).", "Our DFT code, r²SCAN single point with band energies, 2 runs (6 atoms, 243 k-points): 10 s (bands at 18 k-points) and 21 s (bands at 98 k-points) on 4 vCPUs (AMD EPYC).", "Our DFT code, HSE06 single point with band energies (6 atoms, 128 k-points, bands at 3 k-points): 1.7 min on 16 vCPUs (Intel Xeon).", "Our DFT code, HSE06 single point (6 atoms, 128 k-points): 29 s on 16 vCPUs (AMD EPYC).", "Our DFT code, r²SCAN single point with band energies (6 atoms, 243 k-points, bands at 4 k-points): 10 s on 4 vCPUs (Intel Xeon).", "Our DFT code, r²SCAN DFPT Γ-point phonons, permittivity and Born charges with their ground state (6 atoms, 363 k-points, further k-points of its own for the field's response): 38 s on 16 vCPUs (AMD EPYC).", "pydefect, finite-size charge corrections, 15 runs: 2 to 4 s each on 4 vCPUs (AMD EPYC), summing to 37 s."]}}